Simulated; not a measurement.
{"formula": "Sc3Ni20B6", "space_group": "Fm-3m", "property": "relaxed structure and formation energy", "method": {"name": "r²SCAN", "program": "dft", "known_error": "On alloys and other crystals with few anions or none in our tests, it missed measured formation enthalpies by 0.05 eV per atom and volumes by 1.5% on average. Its competing phases and elements may have used one too. Put on one zero, their energies agreed within 0.13 meV per atom in nine of ten, but about one magnetic run in fifty ended in another state."}, "notes": ["A learned potential took the relaxation's first steps, and DFT finished it. No distortion of lower symmetry was looked for, except any that an order of spins or orbitals brings, so the crystal may be unstable against one.", "The hull is built from a list of measured and predicted phases of these elements, in the same method. Most of those were relaxed by a learned potential and then loosely by DFT, which in a few left the potential's cell as it was.", "In our tests the cohesive energies of 22 transition metals missed by 0.4 eV per atom on average, and a compound carries its elements' errors in proportion.", "The states at the Fermi level are averaged over about 0.1 eV.", "A label such as Sc1 counts that element's sites, in the structure's order.", "Our list of phases has no other structure of this formula, so none was compared."], "structure": {"cell": {"a": 10.541}, "sites": [["Sc", "4a", 0, 0, 0], ["Sc", "8c", 0.25, 0.25, 0.25], ["Ni", "32f", 0.3858, 0.3858, 0.3858], ["Ni", "48h", 0, 0.1717, 0.1717], ["B", "24e", 0.2677, 0, 0]], "relaxed_in": "r²SCAN", "before_relaxation": {"source": "a calculated one from the Materials Project", "space_group": "Fm-3m", "cell": {"a": 10.623}, "sites": [["Sc", "4a", 0, 0, 0], ["Sc", "8c", 0.25, 0.25, 0.25], ["Ni", "32f", 0.386, 0.386, 0.386], ["Ni", "48h", 0, 0.1715, 0.1715], ["B", "24e", 0.2671, 0, 0]]}}, "values": {"formation_energy_eV_per_atom": -0.429, "energy_above_hull_meV_per_atom": 0, "cohesive_energy_eV_per_atom": 5.34, "band_gap_eV": 0.0, "states_at_fermi_level_per_eV_per_atom": 0.56, "unenhanced_sommerfeld_coefficient_mJ_per_K2_per_mol_of_atoms": 1.32, "density_g_per_cm3": 7.79, "volume_Å3_per_atom": 10.1, "magnetic_order": "none", "dimensions_of_bonding": 3, "is_polar": false, "nearest_neighbours_Å": {"Ni–B": 2.07, "Sc–Ni": 2.48}, "neighbours": {"Sc1": "12 Ni at 2.56 Å and 6 B at 2.82 Å", "Sc2": "16 Ni (4 at 2.48 and 12 at 2.88 Å)", "Ni1": "3 B at 2.11 Å, 9 Ni (3 at 2.41 and 6 at 2.63 Å) and 1 Sc at 2.48 Å", "Ni2": "2 B at 2.07 Å (148° apart), 9 Ni (1 at 2.34, 4 at 2.56 and 4 at 2.63 Å) and 3 Sc (1 at 2.56 and 2 at 2.88 Å)", "B": "8 Ni (4 at 2.07 and 4 at 2.11 Å) and 1 Sc at 2.82 Å"}, "lowest_mixture_of_other_formulas": [{"formula": "Sc2Ni21B6", "space_group": "Fm-3m", "share_of_atoms": 0.816, "formation_energy_eV_per_atom": -0.365, "structure_is_from": "the Materials Project"}, {"formula": "Sc3Ni7B2", "space_group": "P6_3/mmc", "share_of_atoms": 0.169, "formation_energy_eV_per_atom": -0.551, "structure_is_by_analogy": true}, {"formula": "ScB2", "space_group": "P6/mmm", "share_of_atoms": 0.015, "formation_energy_eV_per_atom": -0.903, "structure_is_from": "the Materials Project"}], "energy_above_that_mixture_meV_per_atom": -25}, "notes_on_the_results": {"notes": ["The formation energy is relative to hcp Sc (ferromagnetic in r²SCAN, unlike the real metal; the moments lower it by about 40 meV per atom), ferromagnetic fcc Ni and α-rhombohedral B.", "The relaxed crystal is itself among the listed phases, one from the Materials Project, and the Materials Project or the COD lists a sample in its space group.", "No lower state came from starting with parallel or opposed spins."]}, "run_times": {"relaxation_and_ground_state": ["The learned potential PET-OMat, first guess at the structure, which DFT may not use (29 atoms): 8 s on 4 vCPUs (Intel Xeon).", "r²SCAN single point, 6 runs (29 atoms): from 13 s (5×5×5 k-mesh, light settings) to 29 s (5×5×5 k-mesh, spin-polarised, light settings) on 4 vCPUs (AMD EPYC), summing to 2.2 min.", "r²SCAN single point, 6 runs: from 12 s (29 atoms, 7×7×7 k-mesh) to 68 s (58 atoms, 64 k-points, spin-polarised, light settings) on 16 vCPUs (AMD EPYC), summing to 3.6 min.", "r²SCAN relaxation (29 atoms, 5×5×5 k-mesh, 5 steps): 12 s on 16 vCPUs (AMD EPYC).", "r²SCAN single point with band energies (29 atoms, 6×6×6 k-mesh, bands at 47 k-points): 19 s on 16 vCPUs (AMD EPYC).", "Together these used 76 vCPU-minutes."]}}